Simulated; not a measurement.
{"material": "amorphous SiO₂/largely crystalline HfO₂ with an oxide layer of 75% La and 25% P", "family": "dipole layers between amorphous silica and largely crystalline hafnia", "design": {"dopant": "La", "codopant": "P", "share": 25}, "added_cations_1e14_per_cm2": {"La": 5.44, "P": 1.81}, "method": "Learned potentials made this structure. NEP89 quenched the two films, and PET-MAD relaxed them, and then, with every mass set to 25 u, melted the middle of the stack at 5000 K, held it at 3200 K for 4.5 ps, cooled it to 1400 K in 9 ps and then to 100 K, and relaxed it. r²SCAN at 500 eV (PAW, Γ point, dipole correction) then relaxed it for up to 12 steps, towards 0.12 eV/Å. Atoms tagged 0 stayed where the potentials put them, and those tagged 2 moved as one body. The undoped stacks' and crystalline oxides' values were calculated beforehand in the DFT code, with the same PAW files. A threshold shift is the vacuum step of a blank, which is the same stack with a layer of HfO₂, less this stack's. In trials with P alone, no chain of bonds joined the silica to the hafnia in 3 of 16 cells. The shift of such a cell is that of two separate faces with the oxide between them, and not of a bonded gate stack.", "check_against_measurements": "This method missed its check: for six elements, differences between mean shifts were 0.32 V off, where 0.25 was allowed and predicting no change gives 0.44. That supports a large change's direction, and not its size. The other quantities are unchecked. No measured shift was compared for P.", "limits": "There is no silicon channel, gate metal or fixed charge, and the layer was put at the interface by hand. The potentials have no explicit long-range electrostatics. PET-MAD's energies favour large dipoles more than r²SCAN's do, so it probably exaggerates differences between layers. The slab's free faces can set its gap. The melt's height is fixed by an assumed volume for each oxide, which the added thickness mostly repeats.", "note": "This is one small glass. Its step scatters from glass to glass by 0.6 to 1.2 V, depending on the layer, so only the mean of many is a prediction. A state's shares are as the DFT code divides it among the atoms, and another division would give other shares.", "zero_of_the_shifts": "The blank only adds HfO₂ to HfO₂, which should shift nothing, yet its vacuum step lies 0.26 ± 0.05 V from that of the stack with no layer, for an unknown cause. So the zero of these shifts is unsure by about that much, and those from the blank were mostly more negative than the measured ones.", "threshold_shift_of_all_cells_V": {"mean": -0.515, "standard_error": 0.074, "cells": 128, "mean_from_the_stack_with_no_layer": -0.25}, "r2SCAN": {"vacuum_step_hafnia_less_silica_eV": -2.21, "slab_gap_eV": 3.592, "highest_filled_state_shares": {"Si": 0.03, "O": 0.94, "Hf": 0.0, "P": 0.01, "La": 0.02}, "lowest_empty_state_shares": {"Si": 0.0, "O": 0.4, "Hf": 0.51, "P": 0.0, "La": 0.1}, "threshold_shift_V": 0.188, "largest_force_left_eV_per_angstrom": 0.271, "dopants": {"La": {"effective_coordination_number": 5.6, "oxygen_bond_angstrom": 2.451, "share_of_its_oxygens_on_Si": 0.38, "share_of_its_oxygens_on_Hf": 0.69}, "P": {"effective_coordination_number": 3.96, "oxygen_bond_angstrom": 1.538, "share_of_its_oxygens_on_Si": 0.12, "share_of_its_oxygens_on_Hf": 0.62}}, "Si_O_Si_bridges": 41, "oxygens_on_one_Si": 14, "O_O_bonds": 0}, "structure_from_the_learned_potentials": {"cell_angstrom": [10.5, 10.5, 30.0], "elements": "Si O Si O Si O Si Si O O O Si O Si O O O Si O O O O Si O Si O O O O Si O O O O O O Si Si Si Si Si O O O O O Si O O O O O O O O O Si O O O Si Si O O O Si O Si O O Si Si O O Hf Hf O O Hf O Hf O O O O Hf Hf O Hf O Hf O O Hf O O O O O Hf O Hf O O O O Hf O O O O Hf O O Hf O O Hf Hf O O Hf O Hf Hf O Hf O O O Hf O O O Hf O O O O O O Hf Hf O O O P O O La La O La O O O La O La O La P O O O O", "tags": "0101000011111101111111011001100100101110100001111000001000010100110100101212211221211221122211122111212111112212111122111222121212212212221212221111111111111111111111", "positions_angstrom": [[3.743, 9.258, 7.483], [6.018, 3.06, 10.933], [0.996, 9.025, 6.641], [2.956, 3.268, 13.404], [5.669, 6.847, 7.649], [3.729, 0.395, 7.696], [1.188, 6.043, 6.322], [9.689, 3.949, 6.091], [7.429, 10.066, 12.391], [2.154, 7.213, 15.746], [6.942, 3.835, 13.178], [8.709, 1.199, 9.49], [0.051, 6.598, 14.667], [3.325, 4.241, 12.137], [6.398, 7.084, 9.074], [4.659, 6.399, 15.744], [4.636, 0.797, 10.764], [5.69, 7.447, 15.021], [0.206, 4.285, 9.986], [8.808, 10.221, 10.088], [3.807, 3.205, 18.253], [0.609, 1.935, 11.41], [3.985, 4.706, 6.443], [9.788, 4.157, 12.36], [3.149, 1.693, 13.832], [5.349, 4.508, 5.518], [6.988, 3.467, 7.351], [8.818, 2.421, 10.542], [3.81, 7.701, 11.568], [10.188, 5.199, 8.756], [9.614, 4.097, 7.718], [10.12, 9.978, 12.225], [8.946, 6.193, 9.041], [3.477, 3.138, 6.682], [2.281, 5.479, 12.014], [4.702, 2.614, 8.763], [6.247, 4.392, 11.827], [8.664, 9.49, 11.506], [4.667, 2.329, 10.347], [4.295, 1.884, 7.379], [10.136, 3.244, 11.123], [2.595, 9.152, 6.334], [4.532, 5.652, 7.694], [8.241, 4.316, 5.385], [0.747, 9.041, 8.252], [3.391, 3.229, 10.875], [2.354, 7.096, 11.772], [8.286, 7.917, 11.032], [1.414, 7.509, 10.473], [8.18, 1.117, 6.347], [0.695, 7.567, 5.975], [9.844, 1.242, 8.356], [0.072, 10.287, 6.153], [0.232, 5.026, 5.504], [1.677, 10.103, 10.574], [2.716, 5.594, 5.918], [6.854, 4.629, 6.2], [5.634, 1.477, 6.567], [7.288, 1.22, 8.758], [7.19, 5.531, 11.085], [9.772, 1.103, 6.705], [0.972, 0.405, 11.821], [5.046, 8.304, 7.146], [3.22, 8.6, 8.876], [6.899, 6.892, 14.193], [7.711, 6.702, 10.035], [6.85, 6.189, 6.71], [1.732, 8.818, 9.549], [0.929, 5.877, 7.933], [10.278, 2.436, 5.907], [1.143, 7.799, 14.567], [7.044, 1.832, 7.262], [2.816, 1.668, 15.452], [3.032, 2.964, 22.602], [0.402, 3.922, 19.792], [1.783, 6.456, 24.188], [5.886, 4.71, 24.612], [6.993, 4.193, 19.826], [3.104, 6.588, 20.438], [0.636, 4.707, 24.615], [1.783, 2.958, 24.188], [3.552, 9.708, 18.962], [8.281, 2.957, 22.603], [4.677, 1.191, 13.619], [3.757, 6.54, 18.486], [9.695, 8.206, 23.084], [7.033, 2.958, 24.189], [2.245, 4.478, 16.65], [3.543, 3.169, 20.272], [0.639, 8.207, 24.609], [4.445, 8.21, 23.084], [5.56, 9.96, 22.799], [4.552, 4.864, 20.925], [4.209, 5.123, 17.194], [4.698, 8.63, 14.498], [0.638, 1.208, 24.611], [8.28, 6.461, 22.602], [0.185, 2.902, 16.626], [8.414, 6.374, 18.919], [5.287, 10.084, 19.907], [3.079, 4.712, 24.561], [10.171, 7.371, 19.304], [0.309, 6.455, 22.799], [4.483, 8.079, 20.942], [1.522, 7.748, 20.162], [9.329, 8.157, 21.016], [8.516, 9.974, 20.455], [0.447, 5.508, 18.62], [0.311, 2.958, 22.798], [3.03, 9.958, 22.601], [0.194, 7.741, 17.393], [9.696, 4.706, 23.085], [4.243, 1.255, 20.818], [9.221, 3.106, 18.953], [8.047, 2.721, 20.533], [6.867, 8.855, 20.099], [8.33, 1.212, 24.56], [1.782, 9.957, 24.186], [10.333, 9.773, 16.934], [0.67, 9.221, 15.178], [7.018, 0.971, 20.213], [9.696, 1.209, 23.085], [5.888, 1.208, 24.614], [7.032, 6.459, 24.187], [2.104, 2.359, 17.14], [3.08, 8.208, 24.559], [0.648, 5.851, 16.56], [3.08, 1.21, 24.554], [1.439, 0.376, 17.542], [8.327, 4.71, 24.557], [4.445, 4.71, 23.085], [9.557, 4.521, 21.056], [8.331, 8.209, 24.561], [8.28, 9.96, 22.603], [7.982, 4.567, 17.893], [5.559, 2.959, 22.8], [3.03, 6.459, 22.602], [5.888, 8.211, 24.611], [10.081, 9.59, 19.11], [0.307, 9.957, 22.799], [8.233, 9.405, 17.325], [4.448, 1.208, 23.083], [7.034, 9.959, 24.19], [5.559, 6.46, 22.797], [6.138, 4.817, 17.346], [8.078, 2.803, 16.722], [9.357, 2.359, 15.996], [9.594, 1.19, 20.978], [9.172, 2.776, 14.543], [8.666, 5.281, 13.943], [7.079, 1.528, 13.723], [9.233, 5.243, 16.419], [6.815, 6.476, 20.577], [1.714, 2.318, 19.483], [4.786, 4.962, 12.251], [2.134, 4.708, 20.508], [4.828, 9.564, 12.195], [6.759, 0.049, 15.581], [1.708, 10.358, 20.116], [5.86, 10.199, 17.892], [3.592, 8.751, 16.734], [6.835, 9.666, 16.797], [6.183, 8.24, 16.503], [2.137, 0.628, 13.002], [9.468, 0.836, 16.024], [1.722, 7.881, 13.077]]}, "structure_after_r2SCAN": {"cell_angstrom": [10.5, 10.5, 30.0], "elements": "Si O Si O Si O Si Si O O O Si O Si O O O Si O O O O Si O Si O O O O Si O O O O O O Si Si Si Si Si O O O O O Si O O O O O O O O O Si O O O Si Si O O O Si O Si O O Si Si O O Hf Hf O O Hf O Hf O O O O Hf Hf O Hf O Hf O O Hf O O O O O Hf O Hf O O O O Hf O O O O Hf O O Hf O O Hf Hf O O Hf O Hf Hf O Hf O O O Hf O O O Hf O O O O O O Hf Hf O O O P O O La La O La O O O La O La O La P O O O O", "tags": "0101000011111101111111011001100100101110100001111000001000010100110100101212211221211221122211122111212111112212111122111222121212212212221212221111111111111111111111", "positions_angstrom": [[3.743, 9.258, 7.483], [6.035, 2.93, 10.96], [0.996, 9.025, 6.641], [2.942, 3.155, 13.429], [5.669, 6.847, 7.649], [3.729, 0.395, 7.696], [1.188, 6.043, 6.322], [9.689, 3.949, 6.091], [7.426, 10.013, 12.332], [2.192, 6.852, 15.666], [6.969, 3.872, 13.144], [8.709, 1.178, 9.482], [0.107, 6.497, 14.369], [3.315, 4.082, 12.108], [6.398, 7.084, 9.074], [4.829, 6.356, 15.514], [4.737, 0.624, 10.603], [5.739, 7.517, 14.861], [0.229, 4.247, 9.944], [8.799, 10.187, 10.063], [3.713, 2.875, 17.924], [0.603, 1.898, 11.366], [3.985, 4.706, 6.443], [9.816, 4.198, 12.28], [3.168, 1.54, 13.697], [5.349, 4.508, 5.518], [6.988, 3.467, 7.351], [8.812, 2.4, 10.538], [3.942, 7.491, 11.41], [10.188, 5.199, 8.756], [9.614, 4.097, 7.718], [10.13, 9.891, 12.189], [8.946, 6.193, 9.041], [3.477, 3.138, 6.682], [2.3, 5.329, 11.9], [4.702, 2.614, 8.763], [6.231, 4.314, 11.778], [8.674, 9.447, 11.476], [4.708, 2.184, 10.317], [4.295, 1.884, 7.379], [10.146, 3.219, 11.086], [2.595, 9.152, 6.334], [4.532, 5.652, 7.694], [8.241, 4.316, 5.385], [0.747, 9.041, 8.252], [3.405, 2.988, 10.925], [2.473, 6.943, 11.644], [8.294, 7.855, 11.033], [1.466, 7.444, 10.435], [8.18, 1.117, 6.347], [0.695, 7.567, 5.975], [9.844, 1.242, 8.356], [0.072, 10.287, 6.153], [0.232, 5.026, 5.504], [1.659, 10.067, 10.538], [2.716, 5.594, 5.918], [6.854, 4.629, 6.2], [5.634, 1.477, 6.567], [7.288, 1.22, 8.758], [7.161, 5.474, 11.033], [9.772, 1.103, 6.705], [0.94, 0.36, 11.77], [5.046, 8.304, 7.146], [3.22, 8.6, 8.876], [6.789, 7.091, 13.757], [7.703, 6.67, 10.009], [6.85, 6.189, 6.71], [1.733, 8.785, 9.533], [0.929, 5.877, 7.933], [10.278, 2.436, 5.907], [1.331, 7.549, 14.448], [7.044, 1.832, 7.262], [2.934, 1.28, 15.331], [2.785, 2.585, 22.17], [0.188, 3.545, 19.371], [1.536, 6.077, 23.757], [5.639, 4.332, 24.18], [6.774, 3.781, 19.29], [2.934, 6.184, 20.018], [0.39, 4.328, 24.183], [1.537, 2.579, 23.756], [3.341, 9.331, 18.63], [8.034, 2.579, 22.171], [4.679, 1.088, 13.386], [3.959, 5.985, 18.311], [9.448, 7.827, 22.652], [6.786, 2.58, 23.757], [2.206, 4.186, 16.316], [3.368, 2.817, 19.874], [0.392, 7.828, 24.177], [4.199, 7.831, 22.652], [5.313, 9.581, 22.367], [4.361, 4.459, 20.569], [4.165, 4.944, 16.696], [4.71, 8.717, 14.44], [0.392, 0.83, 24.18], [8.033, 6.083, 22.17], [0.17, 2.639, 16.197], [8.217, 5.944, 18.467], [5.05, 9.681, 19.612], [2.832, 4.333, 24.129], [9.982, 6.982, 18.897], [0.062, 6.076, 22.367], [4.243, 7.739, 20.557], [1.345, 7.297, 19.703], [9.091, 7.811, 20.554], [8.3, 9.612, 19.859], [0.268, 5.13, 18.196], [0.064, 2.58, 22.366], [2.783, 9.579, 22.169], [-0.162, 7.403, 16.969], [9.449, 4.328, 22.654], [3.989, 0.871, 20.445], [9.019, 2.721, 18.476], [7.821, 2.349, 20.08], [6.63, 8.458, 19.683], [8.083, 0.833, 24.128], [1.535, 9.578, 23.754], [10.29, 9.497, 16.718], [1.001, 9.007, 15.108], [6.775, 0.603, 19.856], [9.449, 0.83, 22.653], [5.641, 0.83, 24.182], [6.785, 6.08, 23.756], [2.066, 2.163, 16.887], [2.834, 7.83, 24.127], [0.533, 5.518, 16.186], [2.833, 0.832, 24.122], [1.374, 0.089, 17.263], [8.08, 4.331, 24.125], [4.199, 4.331, 22.653], [9.323, 4.116, 20.616], [8.084, 7.83, 24.129], [8.033, 9.581, 22.171], [7.829, 4.16, 17.362], [5.313, 2.58, 22.368], [2.784, 6.08, 22.17], [5.642, 7.833, 24.179], [10.097, 9.199, 18.784], [0.06, 9.579, 22.367], [8.061, 9.638, 17.536], [4.201, 0.83, 22.651], [6.787, 9.58, 23.758], [5.312, 6.082, 22.365], [6.002, 4.248, 16.713], [8.101, 2.489, 16.058], [9.441, 2.002, 15.474], [9.366, 0.814, 20.521], [9.383, 2.23, 13.99], [8.583, 5.541, 13.563], [7.047, 1.539, 13.594], [9.103, 4.976, 15.928], [6.541, 6.072, 20.062], [1.541, 1.986, 19.08], [4.761, 4.824, 12.213], [1.923, 4.339, 20.084], [4.977, 9.385, 12.018], [6.797, 0.039, 15.486], [1.553, 9.996, 19.849], [5.539, 9.961, 17.567], [3.284, 9.225, 16.262], [6.77, 9.628, 16.667], [6.571, 8.136, 16.226], [2.09, 0.541, 12.945], [9.527, 0.481, 15.695], [1.968, 7.728, 13.001]]}, "run_times": ["melt and quench of 2 cells with the learned potential PET-MAD, 64 runs (166 atoms): 2,518 to 6,995 s each on 4 vCPUs (AMD EPYC, Intel Xeon).", "r²SCAN relaxation, 128 runs (166 atoms): 120 to 967 s each on 16 vCPUs (AMD EPYC, Intel Xeon).", "HSE06 single point, 4 runs (166 atoms): 465 to 1,938 s each on 16 vCPUs (AMD EPYC, Intel Xeon)."]}